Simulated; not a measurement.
{"material": "amorphous C₆₃Si₁₇H₁₃O₇ at 2.606 g/cm³", "family": "covalent amorphous films", "design": {"base": "C", "second": "Si", "second_percent": 17, "third": "O", "third_percent": 7, "fourth": "H", "fourth_percent": 13, "packing": 94}, "nominal_atomic_percent": {"C": 63.0, "H": 13.0, "O": 7.0, "Si": 17.0}, "method": "One cell of this glass, which learned potentials quenched from the melt and DFT then relaxed. One cell's values scatter about the glass's. Springs hindered gas molecules from forming while it was hot, and O from bonding to C or H. The density is an input. So fast a quench leaves far more dangling bonds than a real film has, and the composition may really crystallise or unmix. VASP then calculated the cells in r²SCAN+rVV10 at one k-point, without spin. A cell counts as relaxed if no force is over 0.15 eV/Å. A learned potential proposes how the ions follow a strain or a field, and directions in which it slides are pinned. That can leave one cell's modulus a fifth too high. The moduli are Voigt's averages, an upper bound. Neighbours are counted within 0.4 Å of the sum of their covalent radii but not across four-membered rings, and their means are over the atoms other than hydrogen. The mean bond length averages each kind of bond's median, and leaves out bonds to hydrogen. The formation energy is from the elements' crystals and molecules, whose runs had their own cutoff and k-meshes, with no correction. The electrons' responses are plain r²SCAN's. The spectrum is of independent electrons on a finer mesh, with the empty bands raised by HSE06's shift. The index is at 633 nm, from ε∞ in a finite field, with that spectrum's dispersion. A defect's absorption can pull a cell's index below √ε∞.", "check_against_measurements": {"summary": "Against measurements on deposited films, at their measured densities, this method's mean error, and its root-mean-square error in a change, were: Young's modulus 15% high and 31% (9 cases, and 4 with no value); index 31% high and 76% (10 cases, and 7 with no value); dielectric constant κ 4% low and 23% (13 cases, and 1 with no value). Over amorphous materials of all sorts, they were 1% high and 2% for 50 bond lengths, and 1% high and 13% for 53 coordination numbers. The index did no better than predicting no change. No formation energy or thermal conductivity was compared.", "properties": {"Young's modulus": {"bar": "missed, with an error in a change of 31%, against a bar of 22% and 143% for predicting no change", "least_change_taken_as_resolved": "37%"}, "dielectric constant κ": {"bar": "missed, with an error in a change of 23%, against a bar of 15% and 40% for predicting no change", "least_change_taken_as_resolved": "27%"}, "mean bond length": {"bar": "missed, with an error in a change of 2.7% among films, against a bar of 2% and 22% for predicting no change", "least_change_taken_as_resolved": "4%"}, "mean coordination number": {"bar": "missed, with an error in a change of 13% (15% among films), against a bar of 10% and 69% for predicting no change", "least_change_taken_as_resolved": "17%"}}, "failed": {"refractive index": "an error in a change of 76%, against a bar of 3.5% and 18% for predicting no change"}}, "atoms_in_the_cell": {"C": 69, "H": 14, "O": 8, "Si": 19}, "density_g_per_cm3": 2.606, "youngs_modulus_gpa": 219.348, "mean_coordination": 3.354, "mean_bond_length_angstrom": 1.646, "formation_energy_ev_per_atom": 0.087, "pressure_gpa": 7.468, "bulk_modulus_gpa": 153.466, "shear_modulus_gpa": 86.92, "hse06_gap_between_levels_at_gamma_ev": 0.609, "failures": ["It gave no response to a field. Its ε∞ was very uneven or far too large, as a level in the gap can make it, and is left out."], "structure_from_the_learned_potential": {"cubic_cell_side_angstrom": 9.86, "positions_angstrom": {"C": [[0.78, 6.28, 1.992], [5.488, 3.457, 3.249], [4.064, 9.633, 3.704], [0.773, 0.703, 7.331], [0.015, 7.35, 2.658], [1.201, 9.802, 8.593], [8.1, 9.223, 2.589], [0.926, 8.283, 8.58], [3.842, 5.23, 9.845], [0.856, 2.99, 8.038], [2.503, 7.725, 2.712], [1.929, 3.594, 0.265], [6.595, 2.909, 4.154], [0.006, 1.977, 7.435], [8.443, 5.257, 1.309], [5.187, 9.856, 4.716], [2.645, 3.9, 2.797], [3.569, 7.605, 6.32], [0.924, 5.751, 4.807], [6.061, 7.094, 3.734], [2.044, 1.109, 6.484], [5.451, 6.959, 9.778], [4.121, 6.628, 9.523], [3.477, 0.964, 3.263], [6.495, 5.722, 3.738], [3.094, 0.134, 7.035], [7.866, 3.698, 4.096], [1.141, 8.327, 3.084], [3.082, 6.55, 5.619], [0.243, 5.522, 9.573], [9.843, 1.992, 0.244], [0.463, 0.457, 0.053], [7.18, 9.721, 1.562], [9.842, 5.565, 1.039], [1.496, 5.863, 8.972], [5.416, 4.913, 3.345], [3.205, 7.612, 9.169], [3.788, 8.23, 3.141], [4.855, 9.308, 9.618], [6.304, 5.881, 0.207], [0.557, 1.251, 4.429], [3.084, 5.331, 2.599], [5.793, 8.323, 0.057], [3.608, 8.946, 9.153], [0.492, 0.913, 3.051], [1.462, 0.003, 1.126], [2.745, 0.112, 8.544], [1.5, 0.602, 5.215], [1.532, 8.074, 4.475], [4.728, 7.138, 3.26], [0.955, 9.658, 2.483], [1.847, 6.725, 4.942], [7.802, 5.11, 3.948], [2.119, 3.083, 1.61], [0.935, 2.912, 9.405], [4.329, 5.748, 3.036], [1.642, 3.876, 7.223], [2.549, 4.732, 9.454], [7.544, 6.167, 0.798], [1.947, 9.09, 5.248], [8.698, 7.996, 2.083], [2.168, 6.376, 2.289], [7.862, 7.553, 1.069], [6.237, 0.893, 1.902], [2.849, 8.799, 6.277], [1.827, 7.319, 8.895], [2.219, 4.976, 8.009], [6.979, 8.611, 0.722], [7.793, 9.632, 3.88]], "H": [[9.43, 9.699, 0.155], [1.931, 8.947, 0.785], [1.757, 4.066, 3.421], [9.533, 2.229, 6.439], [3.004, 1.118, 8.897], [8.963, 1.812, 7.98], [3.917, 5.213, 1.08], [3.023, 5.514, 7.538], [3.56, 5.582, 5.621], [8.168, 4.253, 1.584], [9.756, 7.985, 8.431], [0.181, 0.02, 6.728], [4.447, 7.51, 6.945], [9.32, 5.159, 8.959]], "O": [[7.417, 1.75, 6.378], [7.523, 6.587, 7.693], [6.667, 4.538, 6.429], [7.256, 1.262, 8.938], [8.831, 7.345, 5.499], [7.831, 3.842, 8.667], [8.015, 9.146, 7.448], [9.182, 4.92, 6.755]], "Si": [[6.516, 1.053, 3.756], [6.549, 8.515, 4.748], [7.782, 4.988, 7.477], [4.761, 2.77, 7.646], [0.333, 2.455, 2.058], [3.757, 2.751, 3.849], [4.848, 1.036, 0.648], [4.881, 0.57, 6.57], [9.609, 2.96, 4.27], [2.93, 2.789, 6.298], [7.678, 7.79, 6.573], [2.782, 1.275, 1.608], [5.424, 4.272, 9.596], [6.219, 2.831, 1.385], [6.997, 0.572, 7.484], [0.555, 4.381, 5.846], [9.199, 6.367, 4.228], [8.003, 2.524, 9.698], [6.336, 2.982, 6.03]]}}, "structure_relaxed_by_dft": {"cubic_cell_side_angstrom": 9.86, "positions_angstrom": {"C": [[0.806, 6.25, 1.995], [5.475, 3.463, 3.339], [4.052, 9.628, 3.674], [0.767, 0.697, 7.298], [0.024, 7.334, 2.643], [1.198, 9.789, 8.565], [8.168, 9.277, 2.562], [0.917, 8.279, 8.551], [3.825, 5.225, 9.851], [0.863, 2.977, 8.02], [2.509, 7.724, 2.683], [1.902, 3.612, 0.259], [6.565, 2.885, 4.211], [0.006, 1.968, 7.422], [8.463, 5.292, 1.367], [5.195, 9.854, 4.679], [2.65, 3.896, 2.779], [3.586, 7.583, 6.298], [0.947, 5.657, 4.697], [6.068, 7.098, 3.744], [2.045, 1.091, 6.458], [5.426, 6.962, 9.848], [4.113, 6.628, 9.557], [3.462, 0.957, 3.236], [6.483, 5.71, 3.805], [3.09, 0.12, 7.021], [7.844, 3.667, 4.111], [1.146, 8.296, 3.077], [3.03, 6.524, 5.643], [0.199, 5.65, 9.558], [9.841, 1.976, 0.235], [0.455, 0.441, 0.024], [7.206, 9.769, 1.526], [9.846, 5.585, 1.034], [1.49, 5.861, 8.948], [5.385, 4.91, 3.458], [3.2, 7.61, 9.157], [3.787, 8.229, 3.137], [4.844, 9.322, 9.612], [6.28, 5.857, 0.318], [0.516, 1.217, 4.421], [3.102, 5.327, 2.591], [5.772, 8.326, 0.09], [3.599, 8.938, 9.134], [0.486, 0.878, 3.04], [1.45, 9.837, 1.093], [2.737, 0.097, 8.513], [1.49, 0.571, 5.203], [1.528, 8.039, 4.474], [4.736, 7.146, 3.267], [0.93, 9.623, 2.458], [1.823, 6.704, 4.927], [7.777, 5.083, 3.978], [2.099, 3.108, 1.598], [0.926, 2.916, 9.388], [4.323, 5.754, 3.084], [1.663, 3.841, 7.195], [2.516, 4.765, 9.456], [7.54, 6.175, 0.854], [1.964, 9.068, 5.226], [8.734, 8.019, 2.067], [2.196, 6.373, 2.269], [7.861, 7.565, 1.097], [6.227, 0.961, 1.823], [2.88, 8.786, 6.243], [1.829, 7.314, 8.857], [2.203, 4.96, 7.982], [6.961, 8.634, 0.761], [7.789, 9.651, 3.844]], "H": [[9.412, 9.686, 0.101], [1.925, 8.922, 0.755], [1.765, 4.09, 3.432], [9.524, 2.241, 6.429], [2.99, 1.103, 8.877], [8.985, 1.792, 7.998], [3.9, 5.166, 1.092], [3.022, 5.494, 7.529], [3.476, 5.535, 5.666], [8.21, 4.289, 1.687], [9.74, 7.997, 8.409], [0.151, 0.018, 6.708], [4.483, 7.476, 6.903], [9.175, 5.693, 8.966]], "O": [[7.427, 1.716, 6.391], [7.511, 6.586, 7.682], [6.699, 4.487, 6.485], [7.254, 1.266, 8.944], [8.826, 7.339, 5.454], [7.954, 3.849, 8.689], [8.018, 9.129, 7.444], [9.223, 4.991, 6.767]], "Si": [[6.465, 1.061, 3.712], [6.567, 8.523, 4.731], [7.819, 4.981, 7.502], [4.757, 2.689, 7.75], [0.339, 2.426, 2.061], [3.741, 2.739, 3.85], [4.895, 1.132, 0.498], [4.882, 0.536, 6.54], [9.58, 2.925, 4.296], [2.981, 2.75, 6.304], [7.683, 7.775, 6.556], [2.816, 1.248, 1.553], [5.444, 4.274, 9.696], [6.321, 2.904, 1.494], [6.996, 0.552, 7.499], [0.539, 4.383, 5.829], [9.198, 6.313, 4.206], [8.011, 2.532, 9.71], [6.313, 2.949, 6.085]]}}, "run_times": ["melt and quenches on learned NEPs in LAMMPS, and an anneal on PET-MAD-S 1.6, 6 runs (106 to 111 atoms): 7,233 to 7,722 s each on 4 vCPUs (AMD EPYC).", "r²SCAN+rVV10 relaxation in VASP, 4 runs (106 to 111 atoms): 364 to 994 s each on 16 vCPUs (AMD EPYC).", "r²SCAN response to a field in VASP, with no result, 2 runs: 56 to 3,150 s each on 16 vCPUs (AMD EPYC).", "r²SCAN+rVV10 elastic constants in VASP, 4 runs (106 to 111 atoms): 743 to 1,104 s each on 16 vCPUs (AMD EPYC).", "HSE06 levels in VASP, 3 runs (106 to 111 atoms): 83 to 393 s each on 16 vCPUs (AMD EPYC).", "r²SCAN optical spectrum in VASP, 3 runs (106 to 111 atoms): 203 to 426 s each on 16 vCPUs (AMD EPYC, Intel Xeon).", "r²SCAN response to a field in VASP (110 atoms): 2,185 s on 16 vCPUs (AMD EPYC).", "r²SCAN+rVV10 force constants in VASP (110 atoms): 564 s on 16 vCPUs (AMD EPYC)."]}